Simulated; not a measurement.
{"formula": "CaNb2O6", "space_group": "Pbcn", "property": "the electronic and static permittivities, Born charges and optical vibrations at Γ", "method": {"name": "the dielectric response, starting from the crystal as relaxed in PBE0", "program": "our DFT code", "run_in": "PBE0", "as_run": ["Our DFT code calculated the response to a field and the vibrations at Γ by perturbation theory in PBE0, for the relaxed crystal. The force constants come from a coarser k-mesh than usual, and are corrected by the change that r²SCAN shows between the two."], "by_quantity": ["birefringence: PBE0, of the electrons alone, at long wavelengths; in size", "refractive index: PBE0, of the electrons alone, at long wavelengths"], "in_general": "Perturbation theory gives the electronic permittivity and, except in most magnets, the Born charges. Where it can't take the ground state's functional, another stands in. Harmonic vibrations give the ions' part. Against measurements, r²SCAN's electronic permittivity was typically 5% off (HSE06's 2%), at worst 31% high or 66% low, and the top frequency 3%. Across 120 crystals, r²SCAN's static permittivity was typically 4% off below 20, and 21% above. Our DFT code gives the electrons' response and force constants. A repeat uses VASP. Our own scripts take slopes where runs give only forces or Berry phases, impose symmetry and sum rules, find the modes, and apply Gonze and Lee's formulas."}, "notes": ["Our DFT code calculated the response to a field and the vibrations at Γ by perturbation theory in PBE0, for the relaxed crystal. The force constants come from a coarser k-mesh than usual, and are corrected by the change that r²SCAN shows between the two."], "values": {"electronic_permittivity": 4.05, "static_permittivity": 19.1, "refractive_index": 2.011, "birefringence": 0.103, "lowest_optical_vibration_at_Γ_in_cm⁻¹": 56, "highest_vibration_at_Γ_without_the_longitudinal_shift_in_cm⁻¹": 933, "highest_vibration_at_Γ_with_the_longitudinal_shift_in_cm⁻¹": 933}, "structure": {"cell": {"a": 14.983, "b": 5.824, "c": 5.199}, "sites": [["Ca", "4c", 0, 0.2163, 0.25], ["Nb", "8d", 0.1657, 0.3165, 0.7072], ["O", "8d", 0.0885, 0.1066, 0.6014], ["O", "8d", 0.1019, 0.4269, 1.0022], ["O", "8d", 0.2434, 0.359, 0.3823]], "relaxed_in": "PBE0", "starting_structure": "a measured one from the Crystallography Open Database"}, "notes_on_the_results": {"notes": ["Electronic permittivity ε∞, with the ions held: 3.90 along a, 3.92 along b and 4.31 along c, with a mean of 4.05. Well below the gap and above the vibrations, the mean gives a refractive index of 2.011, and the birefringence is 0.103.", "Born charges in e, as means over directions: Ca +2.88 (principal values +2.48, +2.50 and +3.65), Nb +5.70 (principal values +4.66, +5.78 and +6.66), O1 −2.11 (principal values −3.79, −1.44 and −1.10), O2 −2.52 (principal values −4.15, −2.14 and −1.27), O3 −2.51 (principal values −4.47, −2.19 and −0.85).", "Static permittivity, with the ions free and the cell held: 17.3 along a, 16.7 along b and 23.1 along c, with a mean of 19.1. Of the 15.0 that the ions add to the mean, 2.16 comes from the vibration at 249 cm⁻¹ (kinetic energy 63% O and 28% Ca), 2.02 from that at 240 cm⁻¹ (50% O and 47% Nb) and 1.53 from that at 128 cm⁻¹ (54% O and 43% Ca). The lowest vibration that adds 0.1 or more is at 112 cm⁻¹ (43% O, 37% Nb and 19% Ca), and adds 0.45. The polar vibrations' mean frequency, weighted by what each adds and taken over inverse squares, is 214 cm⁻¹.", "Optical vibrations at Γ, without the longitudinal shift, run from 56 to 933 cm⁻¹, and number 105. The lowest one's kinetic energy is 65% Nb and 34% O, and the highest one's 85% O and 15% Nb. With the field that a long polar wave brings, the polar vibrations reach 932 cm⁻¹ at most, so the highest frequency is still the 933 of one that isn't polar."]}, "run_times": {"this_calculation": ["Our DFT code, PBE0 DFPT Γ-point phonons with their ground state (36 atoms, 12 k-points): 45 min on 32 vCPUs (Intel Xeon).", "Our DFT code, r²SCAN DFPT Γ-point phonons with their ground state, 2 runs (36 atoms): 4.7 min (12 k-points) and 7.4 min (24 k-points) on 16 vCPUs (AMD EPYC).", "Our DFT code, PBE0 single point (36 atoms, 9 k-points): 45 s on 16 vCPUs (AMD EPYC).", "Our DFT code, PBE0 DFPT permittivity and Born charges with their ground state (36 atoms, 9 k-points): 6.5 min on 16 vCPUs (AMD EPYC).", "Together these used 29 vCPU-hours."]}}